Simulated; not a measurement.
{"formula": "HoN", "space_group": "Fm-3m", "property": "relaxed structure and ground state", "method": {"name": "BEEF-vdW", "program": "VASP 6.6.1", "in_general": "The crystal is relaxed with density functional theory in VASP, a plane-wave PAW code, using BEEF-vdW, a nonlocal van der Waals functional that was trained on molecules, solids and surfaces, with spin. DFT starts from a learned potential's guess (PET-MAD or PET-OMat) where that lies near the starting structure, and from the starting structure too where the guess goes far. A few collinear magnetic orders are tried wherever a moment survives, and the relaxation keeps the starting symmetry unless such an order lowers it. All this is at 0 K, for perfectly ordered crystals, without zero-point energy, spin–orbit coupling or a Hubbard U. VASP gives the energies, forces and stresses, and our own optimiser moves the atoms and the cell, with the stress corrected for the finite cutoff.", "caveats": ["Holding 4f in the core can leave false steps in formation energy against La and Lu, which keep it in the valence. We haven't measured them in BEEF-vdW. A frozen 4f shell overstates the lanthanides' contraction. In our r²SCAN tests against measured cells, insulators' volumes were typically 2% too large with Pr or Nd and 1 to 2% too small with Dy to Tm, against 0.5% too large with Y, La or Lu.", "Our PAW files hold the 4f electrons of Ho in the core, as those of a trivalent ion, so its 4f moments and levels are left out unless a method treats that shell by name."]}, "notes": ["Ho is calculated as trivalent, with its 4f electrons held in the core, so their moment and levels are left out.", "Holding 4f in the core can leave false steps in formation energy against La and Lu, which keep it in the valence. We haven't measured them in BEEF-vdW. A frozen 4f shell overstates the lanthanides' contraction. In our r²SCAN tests against measured cells, insulators' volumes were typically 2% too large with Pr or Nd and 1 to 2% too small with Dy to Tm, against 0.5% too large with Y, La or Lu."], "structure": {"cell": {"a": 4.887}, "sites": [["Ho", "4a", 0, 0, 0], ["N", "4b", 0.5, 0.5, 0.5]], "relaxed_in": "BEEF-vdW", "starting_structure": "a measured one from the Crystallography Open Database", "before_relaxation": {"space_group": "Fm-3m", "cell": {"a": 4.87}, "sites": [["Ho", "4a", 0, 0, 0], ["N", "4b", 0.5, 0.5, 0.5]]}}, "values": {"volume_Å3_per_atom": 14.59, "density_g_per_cm3": 10.18, "formation_energy_eV_per_atom": -1.7, "band_gap_eV": 0.19, "least_direct_gap_eV": 0.59, "magnetic_order_without_4f_moments": "none"}, "measured": ["Measured at an unlisted temperature: a = 4.870 Å (Child et al., Physical Review 131, 922, 1963; COD 1537714). The relaxed volume is 1.1% larger."], "notes_on_the_results": {"notes": ["Relaxed HoN: space group Fm-3m, 2 atoms in the primitive cell, 14.59 Å³ per atom, 10.18 g/cm³", "Neighbours: Ho has 6 N at 2.44 Å and 12 Ho at 3.46 Å [HoN₆ octahedron]. N has 6 Ho at 2.44 Å.", "Formation energy: −1.700 eV per atom, from hcp Ho (space group P6_3/mmc) and N₂ molecules.", "Magnetism: no moments survive from a start with parallel spins. Ho's 4f moment is left out, since its 4f electrons are held in the core.", "Band gap (BEEF-vdW): 0.19 eV, indirect, from Γ to X. The least direct gap is 0.59 eV, at X."]}, "run_times": {"this_calculation": ["VASP, BEEF-vdW single point, 3 runs (2 atoms): from 8 s (9×9×9 k-mesh) to 15 s (12×12×12 k-mesh) on 16 vCPUs, summing to 34 s.", "The learned potential PET-OMat, finite-difference Hessian to precondition DFT's relaxation (2 atoms): 8 s on 4 vCPUs (AMD EPYC).", "VASP, BEEF-vdW relaxation (2 atoms, 7×7×7 k-mesh, 3 steps): 19 s on 16 vCPUs (Intel Xeon).", "VASP, BEEF-vdW single point with band energies (2 atoms, 9×9×9 k-mesh, bands at 151 k-points): 18 s on 16 vCPUs (Intel Xeon).", "Together these used 19 vCPU-minutes."]}}